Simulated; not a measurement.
{"formula": "C11H8Br2", "space_group": "P-1", "property": "electric field gradients and quadrupole couplings", "method": {"name": "r²SCAN+rVV10", "program": "dft", "known_error": "In our tests on 74 crystals, 83 quadrupole couplings of various elements lay typically 10% from the measured ones, and within 25% four times in five, though small ones can be far off."}, "notes": ["The gradients are for atoms at rest. Vzz is the tensor's principal value of largest size. A coupling is the size of eQVzz/h, for the isotope's tabulated quadrupole moment Q (Stone, IAEA, INDC(NDS)-0833, 2021). A site's number counts its element's sites in the structure's order.", "Our tests had no ²H. Where water or a CH₃, NH₃ or NH₄ group turns, a measured coupling is an average, and can be far smaller.", "The remaining notes are on the crystal's structure and ground state.", "In a crystal of molecules, the gap in r²SCAN+rVV10 was typically 35 to 45% narrower than by G₀W₀ in our tests."], "values": {"sites": {"C1": {"Vzz_1e21_V_per_m2": 2.89, "asymmetry": 0.28}, "C2": {"Vzz_1e21_V_per_m2": -3.2, "asymmetry": 0.8}, "C3": {"Vzz_1e21_V_per_m2": 2.86, "asymmetry": 0.25}, "C4": {"Vzz_1e21_V_per_m2": 2.27, "asymmetry": 0.39}, "C5": {"Vzz_1e21_V_per_m2": 1.96, "asymmetry": 0.39}, "C6": {"Vzz_1e21_V_per_m2": 3.18, "asymmetry": 0.15}, "C7": {"Vzz_1e21_V_per_m2": 4.8, "asymmetry": 0.26}, "C8": {"Vzz_1e21_V_per_m2": 2.86, "asymmetry": 0.25}, "C9": {"Vzz_1e21_V_per_m2": 2.8, "asymmetry": 0.31}, "C10": {"Vzz_1e21_V_per_m2": 2.72, "asymmetry": 0.43}, "C11": {"Vzz_1e21_V_per_m2": 3.0, "asymmetry": 0.17}, "H1": {"Vzz_1e21_V_per_m2": 2.83, "asymmetry": 0.07, "isotope": "2H", "quadrupole_coupling_size_MHz": 0.196, "highest_NQR_line_MHz": 0.15}, "H2": {"Vzz_1e21_V_per_m2": 2.8, "asymmetry": 0.03, "isotope": "2H", "quadrupole_coupling_size_MHz": 0.194, "highest_NQR_line_MHz": 0.147}, "H3": {"Vzz_1e21_V_per_m2": 2.88, "asymmetry": 0.06, "isotope": "2H", "quadrupole_coupling_size_MHz": 0.199, "highest_NQR_line_MHz": 0.152}, "H4": {"Vzz_1e21_V_per_m2": 2.75, "asymmetry": 0.02, "isotope": "2H", "quadrupole_coupling_size_MHz": 0.19, "highest_NQR_line_MHz": 0.143}, "H5": {"Vzz_1e21_V_per_m2": 2.84, "asymmetry": 0.07, "isotope": "2H", "quadrupole_coupling_size_MHz": 0.196, "highest_NQR_line_MHz": 0.151}, "H6": {"Vzz_1e21_V_per_m2": 2.88, "asymmetry": 0.07, "isotope": "2H", "quadrupole_coupling_size_MHz": 0.199, "highest_NQR_line_MHz": 0.152}, "H7": {"Vzz_1e21_V_per_m2": 2.85, "asymmetry": 0.08, "isotope": "2H", "quadrupole_coupling_size_MHz": 0.197, "highest_NQR_line_MHz": 0.152}, "H8": {"Vzz_1e21_V_per_m2": 2.86, "asymmetry": 0.06, "isotope": "2H", "quadrupole_coupling_size_MHz": 0.198, "highest_NQR_line_MHz": 0.151}, "Br1": {"Vzz_1e21_V_per_m2": 73.4, "asymmetry": 0.12, "Vzz_axis": "towards a neighbouring C", "isotope": "79Br", "quadrupole_coupling_size_MHz": 548, "highest_NQR_line_MHz": 275}, "Br2": {"Vzz_1e21_V_per_m2": 70.5, "asymmetry": 0.02, "Vzz_axis": "towards a neighbouring C", "isotope": "79Br", "quadrupole_coupling_size_MHz": 526, "highest_NQR_line_MHz": 263}}}, "structure": {"cell": {"a": 6.816, "b": 8.274, "c": 8.528, "alpha": 91.63, "beta": 101.11, "gamma": 94.83}, "sites": [["C", "2i", 0.017, 0.146, 0.2693], ["C", "2i", 0.03, 0.2894, 0.8605], ["C", "2i", 0.0388, 0.7819, 0.8788], ["C", "2i", 0.0908, 0.2146, 0.0075], ["C", "2i", 0.1444, 0.6336, 0.1736], ["C", "2i", 0.1928, 0.0735, 0.3056], ["C", "2i", 0.207, 0.5488, 0.3226], ["C", "2i", 0.2184, 0.7052, 0.9157], ["C", "2i", 0.2709, 0.1387, 0.0487], ["C", "2i", 0.2686, 0.6333, 0.0582], ["C", "2i", 0.3206, 0.07, 0.1943], ["H", "2i", 0.0821, 0.8497, 0.6455], ["H", "2i", 0.0839, 0.5031, 0.3778], ["H", "2i", 0.2333, 0.0177, 0.4193], ["H", "2i", 0.304, 0.454, 0.3082], ["H", "2i", 0.3137, 0.7021, 0.8277], ["H", "2i", 0.3699, 0.1349, 0.9638], ["H", "2i", 0.4056, 0.5728, 0.0862], ["H", "2i", 0.4585, 0.0109, 0.2235], ["Br", "2i", 0.1982, 0.2861, 0.7063], ["Br", "2i", 0.3798, 0.6992, 0.4916]], "relaxed_in": "r²SCAN+rVV10", "starting_structure": "a measured one from the Crystallography Open Database"}, "ground_state": {"method": "r²SCAN+rVV10", "program": "dft", "energy_above_hull_meV_per_atom": 139, "magnetic_order": "none"}, "notes_on_the_results": {"notes": ["By Löwdin's projections, Br1's p orbital along the axis of Vzz holds 1.21 electrons, and the two across it 1.93 each on average; Br2's p orbital along the axis of Vzz holds 1.24 electrons, and the two across it 1.96 each on average. These counts move charge from anions to cations, so they compare only between sites with like neighbours, and to about 0.03 electron. In our tests such counts followed large changes of a gradient, but not always those of about 10%."]}, "run_times": {"this_property": ["r²SCAN+rVV10 single point with electric field gradients (42 atoms, 90 k-points): 17 s on 16 vCPUs (AMD EPYC).", "r²SCAN+rVV10 single point (42 atoms, 90 k-points): 24 s on 16 vCPUs (AMD EPYC).", "Together these used 11 vCPU-minutes."]}}